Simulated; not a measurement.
{"material": "amorphous SiO₂/largely crystalline HfO₂ with an oxide layer of 50% B and 50% Bi", "family": "dipole layers between amorphous silica and largely crystalline hafnia", "design": {"dopant": "Bi", "codopant": "B", "share": 50}, "added_cations_1e14_per_cm2": {"B": 3.63, "Bi": 3.63}, "method": "Learned potentials made this structure. NEP89 quenched the two films, and PET-MAD relaxed them, and then, with every mass set to 25 u, melted the middle of the stack at 5000 K, held it at 3200 K for 4.5 ps, cooled it to 1400 K in 9 ps and then to 100 K, and relaxed it. r²SCAN at 500 eV (PAW, Γ point, dipole correction) then relaxed it for up to 12 steps, towards 0.12 eV/Å. Atoms tagged 0 stayed where the potentials put them, and those tagged 2 moved as one body. The undoped stacks' and crystalline oxides' values were calculated beforehand in the DFT code, with the same PAW files. A threshold shift is the vacuum step of a blank, which is the same stack with a layer of HfO₂, less this stack's.", "check_against_measurements": "This method missed its check: for six elements, differences between mean shifts were 0.32 V off, where 0.25 was allowed and predicting no change gives 0.44. That supports a large change's direction, and not its size. The other quantities are unchecked. No measured shift was compared for B. No measured shift was compared for Bi.", "limits": "There is no silicon channel, gate metal or fixed charge, and the layer was put at the interface by hand. The potentials have no explicit long-range electrostatics. PET-MAD's energies favour large dipoles more than r²SCAN's do, so it probably exaggerates differences between layers. The slab's free faces can set its gap. The melt's height is fixed by an assumed volume for each oxide, which the added thickness mostly repeats.", "note": "This is one small glass. Its step scatters from glass to glass by 0.6 to 1.2 V, depending on the layer, so only the mean of many is a prediction. A state's shares are as the DFT code divides it among the atoms, and another division would give other shares.", "zero_of_the_shifts": "The blank only adds HfO₂ to HfO₂, which should shift nothing, yet its vacuum step lies 0.26 ± 0.05 V from that of the stack with no layer, for an unknown cause. So the zero of these shifts is unsure by about that much, and those from the blank were mostly more negative than the measured ones.", "threshold_shift_of_all_cells_V": {"mean": -0.601, "standard_error": 0.066, "cells": 128, "mean_from_the_stack_with_no_layer": -0.336}, "r2SCAN": {"vacuum_step_hafnia_less_silica_eV": -1.882, "slab_gap_eV": 3.673, "highest_filled_state_shares": {"Si": 0.01, "O": 0.94, "Hf": 0.0, "B": 0.01, "Bi": 0.03}, "lowest_empty_state_shares": {"Si": 0.0, "O": 0.43, "Hf": 0.08, "B": 0.03, "Bi": 0.46}, "threshold_shift_V": 0.339, "largest_force_left_eV_per_angstrom": 0.75, "dopants": {"B": {"effective_coordination_number": 2.98, "oxygen_bond_angstrom": 1.368, "share_of_its_oxygens_on_Si": 0.25, "share_of_its_oxygens_on_Hf": 0.58}, "Bi": {"effective_coordination_number": 3.21, "oxygen_bond_angstrom": 2.146, "share_of_its_oxygens_on_Si": 0.25, "share_of_its_oxygens_on_Hf": 0.58}}, "Si_O_Si_bridges": 44, "oxygens_on_one_Si": 8, "O_O_bonds": 0}, "structure_from_the_learned_potentials": {"cell_angstrom": [10.5, 10.5, 29.0], "elements": "Si O Si Si Si O O O O Si O O Si O O O O O Si O O Si O O Si Si O Si O Si O O O O Si O O Si O Si O O O Si Si O Si Si Si O Si O O O Si O O O O O O O O Si O O O O O Si O O Hf O Hf O O O O O O Hf O O O Hf Hf O Hf O O Hf Hf Hf O O Hf O Hf O O Hf Hf Hf O Hf O O O Hf O O Hf Hf Hf O O O O O O Hf O O Hf O O O O O O O O O O Hf O O Hf Hf O O O O B O B Bi O Bi O O O O O B Bi Bi B O O O O O", "tags": "00001001110001000001110011011001110110111000011011000011100110111100100022121212221221212222211121112112212222112212212112211122222111111211111111111111111111111111", "positions_angstrom": [[8.664, 9.329, 6.22], [10.185, 8.838, 6.159], [7.684, 6.596, 6.073], [7.259, 2.282, 8.499], [8.983, 9.937, 13.243], [2.057, 10.131, 6.141], [5.978, 1.662, 7.705], [2.5, 5.811, 11.28], [4.349, 7.59, 11.897], [2.829, 2.39, 9.062], [9.453, 3.037, 5.226], [3.985, 9.291, 7.616], [4.941, 5.082, 6.246], [9.755, 9.779, 9.697], [10.035, 4.465, 7.475], [1.264, 8.725, 8.205], [8.048, 9.364, 7.74], [1.68, 3.224, 8.272], [7.469, 8.053, 8.539], [1.601, 10.024, 10.642], [3.579, 7.324, 9.46], [4.283, 10.243, 14.351], [6.226, 5.941, 5.73], [8.746, 0.332, 5.609], [5.26, 4.387, 9.174], [3.894, 6.462, 10.827], [8.416, 2.32, 7.383], [9.189, 0.656, 10.387], [4.192, 3.204, 9.226], [5.539, 1.998, 6.159], [4.389, 0.881, 5.889], [7.31, 6.374, 12.174], [0.595, 7.579, 10.55], [7.894, 1.33, 9.681], [3.386, 0.126, 6.93], [2.489, 2.009, 10.59], [0.442, 5.035, 9.889], [2.026, 5.938, 6.093], [8.853, 0.398, 11.967], [4.948, 9.085, 11.699], [6.748, 3.694, 9.146], [6.88, 1.986, 5.236], [7.811, 8.13, 5.472], [4.512, 8.522, 8.917], [0.859, 4.606, 8.389], [10.477, 1.631, 10.457], [1.339, 1.067, 11.192], [1.22, 8.806, 6.583], [0.913, 6.057, 11.061], [5.054, 5.382, 10.434], [9.922, 4.499, 5.846], [8.8, 5.603, 5.451], [1.813, 5.718, 7.694], [5.887, 7.891, 8.399], [7.64, 7.851, 11.712], [0.214, 5.607, 12.469], [6.522, 8.987, 12.01], [4.932, 5.23, 7.85], [3.539, 5.602, 5.628], [1.239, 1.192, 12.789], [4.651, 5.141, 13.094], [0.9, 5.006, 5.33], [4.747, 9.554, 10.158], [0.702, 8.996, 9.734], [7.907, 7.918, 10.097], [8.845, 8.408, 12.698], [4.967, 3.49, 5.935], [1.839, 7.519, 5.84], [7.27, 0.729, 16.429], [8.409, 1.913, 5.812], [7.998, 6.759, 7.687], [3.024, 1.074, 8.174], [6.186, 5.226, 22.248], [7.297, 3.476, 21.958], [4.255, 0.071, 19.667], [10.018, 10.474, 21.76], [5.864, 1.695, 20.084], [7.628, 1.727, 23.772], [5.148, 9.069, 15.066], [4.819, 1.724, 23.724], [10.018, 3.469, 21.756], [3.521, 10.474, 23.347], [0.845, 6.76, 14.466], [2.049, 10.473, 21.955], [7.299, 10.478, 21.958], [1.871, 8.596, 18.388], [0.934, 1.723, 22.237], [5.286, 0.036, 17.935], [0.936, 8.724, 22.24], [2.377, 8.725, 23.769], [2.376, 1.726, 23.763], [8.773, 3.474, 23.345], [0.935, 5.222, 22.238], [9.831, 3.564, 19.655], [2.771, 10.047, 14.848], [8.739, 2.061, 15.123], [6.186, 8.728, 22.246], [5.945, 5.191, 20.077], [9.841, 6.979, 19.678], [7.865, 10.42, 14.352], [4.77, 10.476, 21.764], [4.651, 6.934, 19.573], [1.944, 5.317, 18.496], [8.773, 10.476, 23.347], [7.63, 5.225, 23.774], [1.79, 1.959, 18.258], [10.071, 1.725, 23.716], [4.82, 5.225, 23.722], [2.048, 6.974, 21.956], [6.183, 1.727, 22.247], [6.155, 8.766, 20.062], [3.012, 3.619, 18.03], [3.522, 6.973, 23.348], [3.519, 3.474, 23.347], [6.943, 1.5, 18.359], [10.016, 6.973, 21.756], [4.819, 8.723, 23.719], [2.487, 0.055, 18.347], [2.376, 5.224, 23.768], [5.929, 3.418, 18.114], [0.683, 5.232, 20.12], [8.775, 6.974, 23.348], [7.629, 8.73, 23.773], [0.663, 2.029, 19.891], [4.529, 3.525, 19.637], [3.556, 8.68, 19.755], [4.768, 6.974, 21.763], [10.071, 5.222, 23.713], [4.768, 3.474, 21.764], [2.048, 3.476, 21.951], [10.071, 8.719, 23.716], [3.419, 5.286, 19.905], [3.082, 6.944, 18.008], [8.28, 8.052, 19.235], [3.348, 1.871, 19.799], [9.781, 3.469, 16.145], [8.371, 4.727, 16.681], [7.298, 6.977, 21.963], [1.355, 0.839, 14.74], [7.049, 5.12, 18.122], [2.765, 2.302, 14.978], [7.727, 10.305, 19.066], [4.872, 1.199, 14.766], [8.581, 2.591, 18.48], [4.12, 2.348, 15.012], [5.898, 6.759, 17.986], [0.35, 5.621, 13.848], [6.37, 9.139, 16.681], [10.495, 4.535, 14.633], [10.16, 8.023, 15.617], [0.482, 6.821, 18.002], [0.726, 8.5, 20.024], [0.434, 3.894, 17.906], [4.846, 3.463, 15.296], [0.986, 9.131, 16.649], [7.975, 0.961, 15.268], [6.683, 4.843, 13.444], [4.132, 5.441, 15.068], [7.414, 9.067, 19.502], [6.168, 5.917, 15.215], [4.312, 10.123, 12.735], [8.635, 5.271, 19.424], [0.643, 1.746, 16.49], [10.317, 9.854, 14.212]]}, "structure_after_r2SCAN": {"cell_angstrom": [10.5, 10.5, 29.0], "elements": "Si O Si Si Si O O O O Si O O Si O O O O O Si O O Si O O Si Si O Si O Si O O O O Si O O Si O Si O O O Si Si O Si Si Si O Si O O O Si O O O O O O O O Si O O O O O Si O O Hf O Hf O O O O O O Hf O O O Hf Hf O Hf O O Hf Hf Hf O O Hf O Hf O O Hf Hf Hf O Hf O O O Hf O O Hf Hf Hf O O O O O O Hf O O Hf O O O O O O O O O O Hf O O Hf Hf O O O O B O B Bi O Bi O O O O O B Bi Bi B O O O O O", "tags": "00001001110001000001110011011001110110111000011011000011100110111100100022121212221221212222211121112112212222112212212112211122222111111211111111111111111111111111", "positions_angstrom": [[8.664, 9.329, 6.22], [10.185, 8.838, 6.159], [7.684, 6.596, 6.073], [7.259, 2.282, 8.499], [8.868, 9.907, 13.098], [2.057, 10.131, 6.141], [5.978, 1.662, 7.705], [2.472, 5.783, 11.228], [4.259, 7.59, 11.88], [2.829, 2.388, 9.065], [9.453, 3.037, 5.226], [3.985, 9.291, 7.616], [4.941, 5.082, 6.246], [9.783, 9.825, 9.618], [10.035, 4.465, 7.475], [1.264, 8.725, 8.205], [8.048, 9.364, 7.74], [1.68, 3.224, 8.272], [7.469, 8.053, 8.539], [1.593, 10.049, 10.666], [3.579, 7.322, 9.448], [4.109, 10.164, 14.212], [6.226, 5.941, 5.73], [8.746, 0.332, 5.609], [5.259, 4.381, 9.166], [3.873, 6.442, 10.807], [8.416, 2.32, 7.383], [9.197, 0.67, 10.328], [4.196, 3.195, 9.228], [5.539, 1.998, 6.159], [4.389, 0.881, 5.889], [7.294, 6.282, 12.194], [0.603, 7.623, 10.499], [7.894, 1.34, 9.654], [3.386, 0.126, 6.93], [2.482, 2.027, 10.596], [0.398, 5.052, 9.863], [2.026, 5.938, 6.093], [8.716, 0.339, 11.835], [4.897, 9.062, 11.664], [6.75, 3.698, 9.138], [6.88, 1.986, 5.236], [7.811, 8.13, 5.472], [4.512, 8.522, 8.917], [0.859, 4.606, 8.389], [10.464, 1.649, 10.536], [1.348, 1.088, 11.24], [1.22, 8.806, 6.583], [0.9, 6.106, 10.983], [5.048, 5.381, 10.424], [9.922, 4.499, 5.846], [8.8, 5.603, 5.451], [1.813, 5.718, 7.694], [5.887, 7.891, 8.399], [7.573, 7.766, 11.705], [0.152, 5.766, 12.372], [6.448, 8.886, 12.05], [4.932, 5.23, 7.85], [3.539, 5.602, 5.628], [1.314, 1.217, 12.846], [4.66, 5.269, 13.031], [0.9, 5.006, 5.33], [4.772, 9.558, 10.132], [0.719, 9.041, 9.714], [7.885, 7.906, 10.107], [8.763, 8.342, 12.687], [4.967, 3.49, 5.935], [1.839, 7.519, 5.84], [7.096, 1.181, 15.991], [8.409, 1.913, 5.812], [7.998, 6.759, 7.687], [3.024, 1.074, 8.174], [6.033, 5.655, 21.717], [7.144, 3.905, 21.426], [4.12, 0.486, 19.165], [9.866, 10.903, 21.229], [5.732, 2.145, 19.583], [7.475, 2.156, 23.24], [5.043, 9.005, 14.86], [4.666, 2.152, 23.192], [9.865, 3.898, 21.225], [3.368, 10.902, 22.815], [0.806, 6.785, 14.443], [1.896, 10.902, 21.423], [7.146, 10.907, 21.427], [1.764, 9.005, 17.945], [0.781, 2.152, 21.706], [5.203, 0.435, 17.49], [0.783, 9.152, 21.708], [2.224, 9.153, 23.238], [2.223, 2.155, 23.232], [8.62, 3.902, 22.813], [0.782, 5.651, 21.707], [9.736, 3.959, 19.094], [2.638, 9.91, 14.749], [8.592, 2.257, 14.518], [6.033, 9.156, 21.715], [5.801, 5.64, 19.507], [9.655, 7.351, 19.173], [7.765, 10.456, 14.19], [4.617, 10.905, 21.232], [4.52, 7.348, 19.064], [1.828, 5.723, 17.987], [8.62, 10.905, 22.815], [7.477, 5.654, 23.243], [1.743, 2.382, 17.656], [9.918, 2.153, 23.185], [4.667, 5.654, 23.191], [1.895, 7.402, 21.425], [6.03, 2.156, 21.716], [6.053, 9.246, 19.573], [2.965, 4.117, 17.491], [3.369, 7.402, 22.817], [3.366, 3.902, 22.816], [6.825, 1.926, 17.866], [9.863, 7.401, 21.225], [4.666, 9.152, 23.188], [2.344, 0.424, 17.909], [2.224, 5.652, 23.237], [5.835, 3.83, 17.604], [0.522, 5.644, 19.588], [8.622, 7.403, 22.816], [7.476, 9.159, 23.242], [0.569, 2.474, 19.354], [4.421, 3.967, 19.114], [3.435, 9.085, 19.29], [4.615, 7.403, 21.232], [9.918, 5.651, 23.182], [4.615, 3.903, 21.233], [1.896, 3.904, 21.42], [9.918, 9.148, 23.184], [3.267, 5.71, 19.426], [2.959, 7.352, 17.514], [8.185, 8.544, 18.783], [3.241, 2.315, 19.213], [9.59, 3.567, 15.762], [8.294, 5.079, 15.998], [7.145, 7.406, 21.432], [1.155, 0.667, 14.777], [6.863, 5.548, 17.352], [2.651, 2.091, 15.492], [7.648, 10.8, 18.648], [4.647, 1.134, 14.63], [8.516, 3.006, 17.818], [3.943, 2.227, 15.069], [5.842, 7.342, 17.516], [0.353, 5.678, 13.724], [6.358, 9.434, 16.359], [10.623, 4.499, 14.377], [10.005, 8.02, 15.467], [0.326, 7.228, 17.469], [0.592, 8.867, 19.518], [0.378, 4.244, 17.377], [4.594, 3.407, 15.04], [0.719, 9.517, 16.262], [7.846, 1.193, 14.855], [6.627, 4.824, 13.555], [3.834, 5.368, 14.909], [7.324, 9.564, 19.061], [5.873, 5.781, 15.42], [4.183, 10.135, 12.604], [8.517, 5.689, 18.691], [0.278, 1.889, 16.219], [10.22, 9.864, 13.984]]}, "run_times": ["melt and quench of 2 cells with the learned potential PET-MAD, 64 runs (164 atoms): 2,165 to 8,249 s each on 4 vCPUs (AMD EPYC, Intel Xeon).", "r²SCAN relaxation, 128 runs (164 atoms): 113 to 926 s each on 16 vCPUs (AMD EPYC, Intel Xeon).", "HSE06 single point, 4 runs (164 atoms): 850 to 1,168 s each on 16 vCPUs (Intel Xeon)."]}